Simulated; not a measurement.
{"formula": "Mg2GeO4", "space_group": "Imma", "property": "point defect", "of": {"defect": "Li on Mg's site", "site": ["Mg", "4e", 0, 0.25, 0.6396]}, "method": {"name": "HSE06 supercell at one k-point, with the atoms held where r²SCAN left them after a search in PBEsol, and corrected for its size", "program": "VASP 6.6.1, with our DFT code for the band gap and the permittivities, and pydefect 0.10.1 for the correction", "known_error": "Only two deep acceptors' levels were checked, which were 0.06 and 0.13 eV deeper than measured; it binds localised holes less deeply than our study in r²SCAN, by up to 2 eV in the widest gaps."}, "notes": ["The remaining notes are on the crystal's structure and ground state.", "The gap in r²SCAN is typically 20 to 30% too narrow, by our tests."], "caution": "Some of these results are doubtful; see the notes after them.", "structure": {"cell": {"a": 5.891, "b": 5.871, "c": 8.355}, "sites": [["Mg", "4c", 0.25, 0.25, 0.25], ["Mg", "4e", 0, 0.25, 0.6396], ["Ge", "4a", 0, 0, 0], ["O", "8h", 0, 0.0141, 0.2208], ["O", "8i", 0.2221, 0.25, 0.0007]], "relaxed_in": "r²SCAN", "starting_structure": "a guess, made by putting other elements into another crystal's structure, and relaxing or resizing it with learned potentials"}, "values": {"stable_charges": null, "transition_levels": null}, "ground_state": {"method": "r²SCAN", "program": "our DFT code", "energy_above_hull_meV_per_atom": 52, "magnetic_order": "none"}, "notes_on_the_results": {"notes": ["Charges from +3 to −1 were calculated, in a supercell of 84 atoms whose images lie 10.2 Å apart. There, at one mean-value k-point, away from Γ, VASP relaxed 15 defect structures with PBEsol, and then, with r²SCAN, the best at each charge that the defect held. A relaxation stops, often at its first step in the second functional, once it is predicted to gain under 4 meV more in the first or 8 meV in the second, and that gain is counted. One that runs out of steps may have up to 50 meV left. The size correction (after Kumagai and Oba) uses a static permittivity of 7.1 to 12.8 by axis. Of two sites it is on the one that is lowest at a charge of −1, by 0.35 eV in PBEsol. Its other charges were started only there, and on another site its levels may differ.", "VASP then ran HSE06 on four of the defect's structures and on the perfect cell, with the atoms held. Those are the states that were stable in r²SCAN or might become so, and the hybrid hasn't tested any other charge. The valence-band top is the perfect cell's highest level, moved by r²SCAN's step from its k-point to the true top, and the gap of 4.9 eV is HSE06's by our DFT code.", "Its levels in HSE06 aren't settled, since not every run finished soundly.", "Counting from the valence-band top, the study from r²SCAN's energies, in the same gap, has (0/−1) at 1.67 eV. That study's energy at a charge of 0 isn't plain r²SCAN's, whose self-interaction tends to spread a carrier. The trapped hole's energy is taken from its orbital, as calculated in the same structure without that carrier.", "These further numbers aren't settled. By HSE06's own states, at +1, 0 and −1, (+1/0) lies 0.42 eV above the valence-band top, and (0/−1) lies 0.94 eV above the valence-band top.", "The remaining notes are on the crystal's structure and ground state.", "The crystal lies 52 meV per atom above another structure of this formula, a measured one (COD 9010486) in space group Fd-3m."]}, "run_times": {"this_property": ["Our DFT code, r²SCAN single point (14 atoms, 72 k-points): 4 s on 4 vCPUs (AMD EPYC).", "Our DFT code, HSE06 single point with band energies (14 atoms, 48 k-points, bands at 2 k-points): 36 s on 16 vCPUs (AMD EPYC).", "Our DFT code, r²SCAN single point with band energies (14 atoms, 5×5×5 k-mesh, bands at 4 k-points): 5 s on 4 vCPUs (AMD EPYC).", "Our DFT code, r²SCAN DFPT Γ-point phonons, permittivity and Born charges with their ground state (14 atoms, 72 k-points, further k-points of its own for the field's response): 20 s on 16 vCPUs (AMD EPYC).", "pydefect, finite-size charge corrections, 22 runs: 2 to 3 s each on 4 vCPUs, summing to 47 s.", "Its runs, timed or not, include those on the perfect crystal, and the semilocal search for the defect's structures."]}}